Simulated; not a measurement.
{"formula": "Ca2Ni3B6", "space_group": "Cmmm", "property": "plasma frequency and Fermi velocity", "method": {"name": "r²SCAN", "program": "The DFT code and BoltzTraP2 26.3.1", "known_error": "In our tests on 28 metals, its plasma frequencies missed the measured ones by 13% in the median and were mostly too high, most of all in the magnets Fe and FeSn, at 1.7 and 2.6 times the measured."}, "notes": ["BoltzTraP2 interpolated the bands from 300 irreducible k-points. The sums over the Fermi surface are at 300 K, without spin–orbit coupling. The plasma frequency is Drude's, unscreened. All electrons are taken to have one mean free path λ, which isn't calculated. Correlations that make electrons heavier are left out."], "structure": {"cell": {"a": 7.706, "b": 8.664, "c": 3.453}, "sites": [["Ca", "4i", 0, 0.2243, 0], ["Ni", "2c", 0.5, 0, 0.5], ["Ni", "4g", 0.2763, 0, 0], ["B", "4h", 0.1142, 0, 0.5], ["B", "8q", 0.2382, 0.3505, 0.5]], "relaxed_in": "r²SCAN", "starting_structure": "a calculated one from the Alexandria database"}, "values": {"plasma_frequency_eV": 3.53, "rms_fermi_velocity_1e5_m_per_s": 4.33, "resistivity_times_mean_free_path_1e-16_ohm_m2": 18.4, "lowest_plasma_frequency_eV": 2.98, "highest_plasma_frequency_eV": 3.96, "resistivity_times_mean_free_path_along_best_axis_1e-16_ohm_m2": 14.9, "resistivity_times_mean_free_path_along_worst_axis_1e-16_ohm_m2": 25.3}, "ground_state": {"method": "r²SCAN", "program": "dft", "energy_above_hull_meV_per_atom": 81, "magnetic_order": "none"}, "notes_on_the_results": {"notes": ["The plasma frequency is 3.96 eV along c, 3.57 along b and 2.98 along a, with a root mean square of 3.53. On their own k-mesh, these sums have 0.27 states per eV and atom at the Fermi level.", "The resistivity times λ is 14.9 × 10⁻¹⁶ Ω m² along c, 17.8 along b and 25.3 along a, with a harmonic mean of 18.4."]}, "run_times": {"this_property": ["r²SCAN single point with band energies, 3 runs (11 atoms, 400 k-points): from 5 s (bands at 118 k-points) to 19 s (bands at 320 k-points) on 16 vCPUs, summing to 29 s.", "BoltzTraP2, band interpolation and Boltzmann transport, 2 runs (11 atoms, 4 bands): 5 s (118 irreducible k-points) and 5 s (300 irreducible k-points) on 4 vCPUs (AMD EPYC).", "Together these used 8.4 vCPU-minutes."]}}